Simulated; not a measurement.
{"formula": "Mg9In2Sn", "space_group": "P4/mmm", "property": "plasma frequency and Fermi velocity", "method": {"name": "r²SCAN", "program": "The DFT code and BoltzTraP2 26.3.1", "known_error": "In our tests on 28 metals, its plasma frequencies missed the measured ones by 13% in the median and were mostly too high, most of all in the magnets Fe and FeSn, at 1.7 and 2.6 times the measured."}, "notes": ["BoltzTraP2 interpolated the bands from 3388 irreducible k-points. The sums over the Fermi surface are at 300 K, without spin–orbit coupling. The plasma frequency is Drude's, unscreened. All electrons are taken to have one mean free path λ, which isn't calculated. Correlations that make electrons heavier are left out."], "values": {"plasma_frequency_eV": 6.87, "rms_fermi_velocity_1e5_m_per_s": 10.4, "resistivity_times_mean_free_path_1e-16_ohm_m2": 11.3, "lowest_plasma_frequency_eV": 6.5, "highest_plasma_frequency_eV": 7.05, "resistivity_times_mean_free_path_along_best_axis_1e-16_ohm_m2": 10.9, "resistivity_times_mean_free_path_along_worst_axis_1e-16_ohm_m2": 12.2}, "structure": {"cell": {"a": 4.464, "c": 13.385}, "sites": [["Mg", "1a", 0, 0, 0], ["Mg", "2e", 0, 0.5, 0.5], ["Mg", "2g", 0, 0, 0.334], ["Mg", "4i", 0, 0.5, 0.1687], ["In", "2h", 0.5, 0.5, 0.3346], ["Sn", "1c", 0.5, 0.5, 0]], "relaxed_in": "r²SCAN", "starting_structure": "a calculated one from the Alexandria database"}, "ground_state": {"method": "r²SCAN", "program": "dft", "energy_above_hull_meV_per_atom": 22, "magnetic_order": "none"}, "notes_on_the_results": {"notes": ["The plasma frequency is 7.05 eV in the ab plane and 6.50 along c, with a root mean square of 6.87. On their own k-mesh, these sums have 0.37 states per eV and atom at the Fermi level.", "The resistivity times λ is 10.9 × 10⁻¹⁶ Ω m² in the ab plane and 12.2 along c, with a harmonic mean of 11.3."]}, "run_times": {"this_property": ["r²SCAN single point with band energies, 12 runs (12 atoms, 243 k-points): from 7 s (bands at 44 k-points) to 58 s (bands at 1,694 k-points) on 16 vCPUs (AMD EPYC), summing to 4.5 min.", "BoltzTraP2, band interpolation and Boltzmann transport, 5 runs (12 atoms, 10 bands): from 10 s (90 irreducible k-points) to 28 s (528 irreducible k-points) on 4 vCPUs (AMD EPYC), summing to 97 s.", "BoltzTraP2, band interpolation and Boltzmann transport (12 atoms, 10 bands, 3,388 irreducible k-points): 66 s on 32 vCPUs (Intel Xeon).", "Together these used 1.9 vCPU-hours."]}}